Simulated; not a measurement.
{"step": "SiH2I2* → SiH2I* + I*", "covered_by": "(CH3)3CN*, 4 in the cell, or 2.4 a nm²", "face": "tetragonal MoSi₂(112)", "about": "Part of a network of reactions for the thermal atomic layer deposition of MoSi2 on itself. The slab was cut from the crystal at rev-vdW-DF2's lattice (a = 3.215, c = 7.867 Å), and is 8.3 Å thick, with its lowest 57% of atoms held and Si outermost. In rev-vdW-DF2 it had the lowest surface energy of 19 endings of 9 low-index faces that aren't polar, each in its smallest cell, at chemical potentials midway between those of the film's equilibria with its two neighbouring solids. In rev-vdW-DF2's tests of this slab with Cl, CO and an adatom, a finer k-mesh than the energies' moved an energy of adsorption by up to 0.02 eV (1.8%), a wider cell (where the site was the same) by 0.03 eV (2.3%), and more held layers by 0.09 eV (7.4%), where the percentages are of those energies' mean size. Its outer atoms shift off their symmetric places, in patterns that lie within 0.02 eV a cell of one another. The film is taken to be this form of the crystal, though it may grow in another, or be amorphous.", "method": "Plane-wave PAW DFT in our DFT code. rev-vdW-DF2 made the structures and vibrations, from starts that learned potentials proposed, and r²SCAN+rVV10, optB88-vdW and RPBE are single points on those structures. optB88-vdW is close kin to rev-vdW-DF2, so their agreement shows little. RPBE has no dispersion, so it binds large fragments too weakly, to the slab and to each other. A star marks what is adsorbed. Energies are electronic, with no zero-point energy unless they say so. PET-MAD ran with D3 dispersion. The slab is Mo32Si80, with its lowest 64 atoms held, in a cell of 1.65 nm² by 27.5 Å, with a dipole correction. Its k-mesh is 2×2 shifted for structures and 2×2 shifted for energies, which are extrapolated from a Gaussian smearing of 0.2 eV. Each energy had a search for lower electronic states. rev-vdW-DF2's also tested for a magnet, and the other methods have spin only where it found one. In a bond or a structure the slab's atoms are marked (s) and the layer's (l), and z is from the slab's highest atom under the layer alone. Atoms count as bonded within 1.22 times the sum of their covalent radii plus 0.1 Å, and hollows of different stacking aren't told apart. Wavenumbers are with the slab held still, so by the reduced mass the stretch of a bond to one of its atoms is too low, by up to about half where that atom is much the lighter. The layer is held still too, so the stretch of a heavy atom's bond to one of its light atoms can be several times too low. The layer's copies are spectators, and whatever the equation names is added to them. Every structure has that same count, which stay whole on the slab but are arranged anew, and its energy is taken against the layer alone, as its own search arranged it, which needn't be the lowest way. What is added can squeeze the spectators into the rest of a small cell, which can cost more than on a wide face at this coverage. Only a metal atom that is added, bare or in a complex, may bond to spectators, and not if one of its ligands is their like. Any other bond to one counts as another species, and so as another step. Whether such a layer would form, or last at a process's temperature, isn't tested here. Each reactant and product is at its lowest found, in a cell of its own with the whole layer. But SiH2I2* was sought by landing the free molecule, so a lower form may lie behind a barrier. A path may pass through such a form, and the values still count from the given one.", "the_layer_alone_in_rev-vdW-DF2": {"copies_by_their_bonds": {"N to 1 Mo and 2 Si": 4}}, "search": "The learned potential PET-MAD began 18 scans and 40 guesses with the bonds half made, tried tops in 80 further arrangements of the spectators, and refined the lowest. DFT tried 1 of its lowest paths, and a lower one may exist. Moves between sites, of the spectators too, are taken to be faster than the step.", "known_errors": ["Against 15 barriers of small molecules on Ru, Rh, Ir and NiAl, derived from measurements (three are those of functionals that match molecular beams, one of them RPBE), the mean absolute error was 0.41 eV (46% of the mean size) in rev-vdW-DF2, 0.50 (55%) in r²SCAN+rVV10, 0.35 (39%) in optB88-vdW and 0.16 (18%) in RPBE. On average rev-vdW-DF2 put the 7 from the gas 0.56 eV (77%) too low, the 5 splittings on the surface 0.29 eV (31%) too low and the 3 recombinations 0.28 eV (22%) too high. In rev-vdW-DF2, 29 differences between them of over 0.2 eV (0.87 on average) were 58% off, and 86% had the right sign. So rev-vdW-DF2 missed our pass mark (0.2 eV and 25%, with differences under 50% off and 85% right in sign). RPBE met it. Trends between faces are barely tested. No measured case had a halogen, a precursor or a large ligand, or was on Mo or a silicide.", "That check is of clean faces. Among spectators only two values were checked, water's binding among O on Ru and CO's barrier to burning among O on Rh (with 0.44 of a layer, against the measured 0.5), and the mean absolute error was 0.18 eV (20% of the mean size) in rev-vdW-DF2, 0.33 (37%) in r²SCAN+rVV10, 0.18 (21%) in optB88-vdW and 0.27 (30%) in RPBE. These are too few for a pass.", "A lower arrangement may exist. A fragment that is no step's reactant has seldom had such a start.", "Of 161 random states and tops on covered faces, a search twice as long from another seed found one lower by over 0.1 eV for 29 (18%), by 1.12 eV at most, and only a higher one for 25. It found one for 1 of the 2 that had none.", "In 14 random cases with no spin in the narrower cells, VASP's r²SCAN+rVV10 gave the saddles' heights over their two ends within 0.008 eV of this program's on average (1.0% of their mean size), and 0.04 eV at worst."], "outcome": "The top is a saddle that was converged on DFT's forces, with a negative curvature along its mode. DFT relaxations from its two sides gave the structures before and after it. Those could stop at 0.05 eV/Å, so either may be a shelf and no true minimum.", "top_above_the_reactants_eV": {"covered": {"rev-vdW-DF2": 0.48, "r²SCAN+rVV10": 0.44, "optB88-vdW": 0.53, "RPBE": 1.5, "range": "1.06 eV, 144% of their mean size (0.09 eV without RPBE)"}, "clean": {"rev-vdW-DF2": 0.18, "r²SCAN+rVV10": 0.22, "optB88-vdW": 0.23, "RPBE": 0.19}}, "top_above_the_free_molecule_eV": {"covered": {"rev-vdW-DF2": 0.05, "r²SCAN+rVV10": 0.01, "optB88-vdW": -0.05, "RPBE": 1.73, "range": "1.78 eV, 387% of their mean size (0.10 eV without RPBE)", "signs": "differ"}, "clean": {"rev-vdW-DF2": -0.46, "r²SCAN+rVV10": -0.43, "optB88-vdW": -0.48, "RPBE": 0.36}}, "top_above_the_products_eV": {"covered": {"rev-vdW-DF2": 1.48, "r²SCAN+rVV10": 1.66, "optB88-vdW": 1.55, "RPBE": 1.27, "range": "0.39 eV, 26% of their mean size (0.18 eV without RPBE)"}, "clean": {"rev-vdW-DF2": 1.51, "r²SCAN+rVV10": 1.69, "optB88-vdW": 1.58, "RPBE": 1.55}}, "reaction_energy_eV": {"covered": {"rev-vdW-DF2": -1.0, "r²SCAN+rVV10": -1.22, "optB88-vdW": -1.03, "RPBE": 0.23, "range": "1.45 eV, 167% of their mean size (0.22 eV without RPBE)", "signs": "differ, but only by RPBE's"}, "clean": {"rev-vdW-DF2": -1.33, "r²SCAN+rVV10": -1.47, "optB88-vdW": -1.35, "RPBE": -1.36}}, "rise_of_the_top_from_the_clean_face_eV": {"rev-vdW-DF2": 0.51, "r²SCAN+rVV10": 0.44, "optB88-vdW": 0.43, "RPBE": 1.37, "range": "0.94 eV, 137% of their mean size (0.08 eV without RPBE)", "signs": "agree"}, "rates": {"about": "By transition-state theory, at kT/h over the highest in free energy of the top and the two sides, with no tunnelling, diffusion or count of equivalent paths. Where two fragments meet, a constant is per site, and is to be multiplied by both coverages. The adsorbate's atoms vibrate harmonically on a rigid slab, with imaginary modes and those under 50 cm⁻¹ raised to that, which understates the entropy of what is loosely bound. They leave out the layer's own vibrations and the entropy of its arrangements.", "°C": [200, 300, 400], "forward": {"rev-vdW-DF2_zero_point_change_to_the_top_eV": -0.05, "rev-vdW-DF2_prefactor_over_the_top_at_300_°C_per_s": "1.1e+12", "log10_rate_constant_per_s": {"rev-vdW-DF2": [7.5, 8.3, 8.9], "r²SCAN+rVV10": [7.9, 8.6, 9.2], "optB88-vdW": [7.0, 7.9, 8.6], "RPBE": [-3.4, -0.7, 1.3], "range": [11.3, 9.3, 7.9], "range_without_RPBE": [0.9, 0.7, 0.6]}}, "backward": {"rev-vdW-DF2_zero_point_change_to_the_top_eV": -0.04, "rev-vdW-DF2_prefactor_over_the_top_at_300_°C_per_s": "3.9e+12", "log10_rate_constant_per_s": {"rev-vdW-DF2": [-2.9, -0.1, 1.8], "r²SCAN+rVV10": [-4.8, -1.7, 0.4], "optB88-vdW": [-3.6, -0.7, 1.3], "RPBE": [-0.6, 1.7, 3.4], "range": [4.2, 3.4, 3.0], "range_without_RPBE": [1.9, 1.6, 1.4]}}, "from_the_gas": {"about": "Of an ideal gas that is trapped at every collision, and then either leaves or takes this step, on 15 sites a nm². It assumes a free way to where the path begins, which may be a ready hole in the layer, so the real chance may be orders of magnitude lower.", "collisions_per_site_and_s_at_10_Pa": [4800.0, 4400.0, 4000.0], "log10_chance_per_collision_if_the_way_in_is_free": {"rev-vdW-DF2": [-5.4, -5.1, -4.9], "r²SCAN+rVV10": [-5.0, -4.8, -4.6], "optB88-vdW": [-4.3, -4.2, -4.2], "RPBE": [-23.3, -19.9, -17.5], "range": [19.0, 15.7, 13.3], "range_without_RPBE": [1.1, 0.9, 0.7]}}}, "in_rev-vdW-DF2": {"apart": {"SiH2I2*": "it lies clear of the slab", "I*": "I to 1 Si", "SiH2I*": "Si to 1 Si"}, "along_the_path": {"before": {"eV_against_the_top_on_the_structures_mesh": -0.19, "parting_I1–Si2_Å": 2.47, "bonded": "no bond to the slab"}, "top": {"eV_against_the_top_on_the_structures_mesh": 0.0, "parting_I1–Si2_Å": 2.58, "bonded": "I to 1 Si; Si to 1 Si"}, "after": {"eV_against_the_top_on_the_structures_mesh": -0.78, "parting_I1–Si2_Å": 3.8, "bonded": "I to 1 Si; Si to 1 Si"}}, "at_the_top": {"bonds_to_the_slab_Å": {"I1–Si(s)": [2.99], "Si2–Si(s)": [2.81]}, "own_bonds_Å": {"I1–Si2": 2.58, "Si2–H3": 1.51, "Si2–H4": 1.5, "Si2–I5": 2.58}, "bader_charge_e": -0.21, "bader_charges_e": {"I1": -0.37, "Si2": 1.9, "H3": -0.6, "H4": -0.61, "I5": -0.52}, "work_function_eV": {"the_layer_alone": 3.35, "with_it": 3.88}, "wavenumbers_cm-1": "63i 19 35 46 66 88 148 173 240 421 622 681 713 1959 2082", "to_the_nearest_spectators_Å": ["Si2–H(l) 2.94", "I5–H(l) 3.14", "I1–H(l) 3.31"], "structure_Å": "I1 0.00 0.00 2.83; Si2 2.46 -0.55 2.27; H3 3.16 0.58 1.57; H4 2.89 -1.98 2.22; I5 3.33 -0.10 4.65; Si(s) -0.69 -0.24 -0.07; Si(s) 1.84 -1.04 -0.43; H(l) 0.82 -2.91 1.61; H(l) 5.58 0.54 2.57; H(l) 1.62 2.88 2.61"}}, "notes": ["Some of the clean face's values are from a cell of another width.", "In RPBE the reactant lies above the free molecule at this structure, so barriers and rates from that state mean little there."], "doubts": ["The barrier to getting through the layer from the gas has no estimate here, and may be what limits this step."], "run_times": ["a search for a fragment's layers with the learned potential PET-MAD (224 atoms): 6,146 s on 16 vCPUs (AMD EPYC).", "anneals by molecular dynamics, and relaxations with a learned potential, and not DFT (168 atoms): 145 s on one shared H100.", "relaxations with a learned potential, and not DFT (168 atoms): 2 s on one shared H100.", "rev-vdW-DF2 relaxation of a slab in our DFT code, 2 runs (168 atoms): 158 to 233 s each on 16 vCPUs (AMD EPYC).", "rev-vdW-DF2 single point on a slab in our DFT code, with a search for lower electronic states, 3 runs (168 to 173 atoms): 53 to 275 s each on 16 vCPUs (AMD EPYC).", "a search for a fragment's poses with the learned potential PET-MAD (117 atoms): 452 s on 16 vCPUs (AMD EPYC).", "a search for a step's saddles with the learned potential PET-MAD, 2 runs (117 to 173 atoms): 2,745 to 3,310 s each on 16 vCPUs (AMD EPYC, Intel Xeon).", "a search for a fragment's poses among spectators with the learned potential PET-MAD (173 atoms): 776 s on 16 vCPUs (AMD EPYC).", "rev-vdW-DF2 search for a saddle and its ends in our DFT code, with the learned potential PET-MAD choosing the steps (173 atoms): 1,322 s on 16 vCPUs (Intel Xeon).", "r²SCAN+rVV10 single point on a slab in our DFT code, with a search for lower electronic states, 2 runs (168 to 173 atoms): 151 to 156 s each on 16 vCPUs (AMD EPYC).", "optB88-vdW single point on a slab in our DFT code, with a search for lower electronic states, 2 runs (168 to 173 atoms): 53 to 76 s each on 16 vCPUs (AMD EPYC, Intel Xeon).", "RPBE single point on a slab in our DFT code, with a search for lower electronic states, 2 runs (168 to 173 atoms): 34 to 41 s each on 16 vCPUs (AMD EPYC).", "rev-vdW-DF2 force constants of an adsorbate by finite differences in our DFT code (173 atoms): 2,078 s on 16 vCPUs (Intel Xeon)."]}